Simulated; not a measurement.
{"formula": "CaGa2Se4", "space_group": "Cccm", "property": "spin–orbit splittings at the band edges", "method": {"name": "r²SCAN with spin–orbit coupling", "program": "dft", "known_error": "In our tests on 11 semiconductors with no atom heavier than tellurium, r²SCAN's split-off energies were typically 5% under the measured ones (in Carrier and Wei, arXiv:cond-mat/0403409), while its gaps are usually too narrow, and its spin splittings have had only one test against measurement (Sakano et al., arXiv:1205.3005)."}, "notes": ["The bands, and so the gap, were made self-consistent with spin–orbit coupling, with no atom moved.", "The crystal has an inversion, which with time reversal keeps every level twofold, so no band's spins are split.", "Coordinates of k are in the reciprocal axes of the conventional cell.", "The remaining notes are on the crystal's structure and ground state.", "The gap in r²SCAN+rVV10 is typically 20 to 30% too narrow, by our tests."], "structure": {"cell": {"a": 6.252, "b": 10.542, "c": 10.581}, "sites": [["Ca", "4a", 0, 0, 0.25], ["Ga", "8l", 0.0018, 0.2639, 0], ["Se", "8k", 0.25, 0.25, 0.1746], ["Se", "8l", 0.2296, 0.9236, 0]], "relaxed_in": "r²SCAN+rVV10", "starting_structure": "a calculated one from the Alexandria database"}, "values": {"r²SCAN_gap_without_the_coupling_eV": 2.11, "r²SCAN_gap_with_the_coupling_eV": 2.08, "valence_top_at": "near k = (0, 0, 0.46)", "conduction_bottom_at": "zone-boundary point k = (0, 1, 0)", "valence_spin_splitting_meV": 0, "valence_spin_splitting_coefficient_α_eV_Å": 0, "conduction_spin_splitting_meV": 0, "conduction_spin_splitting_coefficient_α_eV_Å": 0}, "ground_state": {"method": "r²SCAN+rVV10", "program": "dft", "energy_above_hull_meV_per_atom": 10, "magnetic_order": "none"}, "notes_on_the_results": {"notes": ["Without the coupling, neither edge is a threefold level that lies clear of the other bands, so no split-off energy is given.", "The remaining notes are on the crystal's structure and ground state.", "The crystal lies 10 meV per atom above another structure of this formula, a measured one (COD 1537523) in space group Fddd."]}, "run_times": {"this_property": ["r²SCAN single point, 2 runs (14 atoms): 12 s (32 k-points) and 20 s (108 k-points) on 4 vCPUs (AMD EPYC).", "r²SCAN single point with band energies (14 atoms, 32 k-points, bands at 55 k-points): 12 s on 16 vCPUs (AMD EPYC).", "r²SCAN single point with band energies (14 atoms, 32 k-points, bands at 22 k-points): 23 s on 4 vCPUs (AMD EPYC).", "r²SCAN+SOC single point with band energies (14 atoms, 32 k-points, with a search for the band edges over many further k-points): 19 s on 16 vCPUs (AMD EPYC).", "Together these used 12 vCPU-minutes."]}}